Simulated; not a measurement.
{"formula": "Ag5Co2F12", "space_group": "C2/m", "property": "a calculation that gave no result", "of": {"calculation": "the electrons' response", "settings": {"functional": "hse06"}}, "method": {"name": "the electrons' response in HSE06, for the crystal as relaxed in r²SCAN+U (U = 2.3 eV on Co)", "program": "dft"}, "notes": ["The remaining notes are on the crystal's structure and ground state.", "r²SCAN+U can choose the wrong magnetic order, or give one to a crystal that really has none."], "caution": "The crystal's structure or ground state is in some doubt; see the notes after the results.", "structure": {"cell": {"a": 12.495, "b": 6.1, "c": 7.482, "beta": 108.69}, "sites": [["Ag", "2a", 0, 0, 0], ["Ag", "4i", 0.2948, 0, 0.106], ["Ag", "4i", 0.3007, 0, 0.6908], ["Co", "4h", 0, 0.2487, 0.5], ["F", "4i", -0.0063, 0, 0.3292], ["F", "4i", 0.5037, 0, 0.6759], ["F", "8j", 0.1345, 0.2344, 0.0663], ["F", "8j", 0.1549, 0.2637, 0.5726]], "relaxed_in": "r²SCAN+U (U = 2.3 eV on Co)", "starting_structure": "a calculated one from the Alexandria database"}, "ground_state": {"method": "r²SCAN+U", "program": "dft", "energy_above_hull_meV_per_atom": 21, "magnetic_order": "antiferromagnetic"}, "notes_on_the_results": {"notes": ["The electrons did not reach self-consistency.", "The remaining notes are on the crystal's structure and ground state.", "The crystal has moments on Ag, which has no U, and in our tests on such compounds so narrow a gap in r²SCAN+U was typically a seventh of HSE06's."]}, "run_times": {"this_calculation": ["HSE06 single point, with its SCF unconverged, 2 runs (38 atoms, 18 k-points, spin-polarised): 6.7 to 13 min each on 16 vCPUs (Intel Xeon)."]}}